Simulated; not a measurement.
{"formula": "Ca2ScRuO6", "space_group": "P2_1/c", "property": "surface energy and band edges", "of": {"face": "(0 0 1)", "terminations": ["2 O, with ScRu at 0.38 Å beneath it as cut", "Ca2O2, with 2 O at 1.56 Å beneath it as cut"]}, "method": {"name": "r²SCAN on a slab, with HSE06 for the band edges that are marked so", "program": "dft"}, "notes": ["The cut breaks 19.7 Ca–O (2.36 to 2.74 Å), 3.3 Ru–O (1.95 Å) and 3.3 Sc–O (2.08 Å) bonds per nm², for the two new faces together.", "The slab's two sides differ, so its energy and stress are their means, and any pair of numbers is in the order of the terminations.", "The slab is bare and stoichiometric. A learned potential (PET-OMat) chose its cut and starting positions, from which r²SCAN relaxed it, with its middle held.", "The remaining notes are on the crystal's structure and ground state.", "r²SCAN can choose the wrong magnetic order, or give one to a crystal that really has none."], "caution": "Some of these results are doubtful; see the notes after them.", "structure": {"cell": {"a": 5.436, "b": 5.6, "c": 9.466, "beta": 124.83}, "sites": [["Ca", "4e", 0.2629, 0.0534, 0.7497], ["Sc", "2a", 0, 0, 0], ["Ru", "2d", 0.5, 0, 0.5], ["O", "4e", 0.1656, 0.0298, 0.2589], ["O", "4e", 0.2586, 0.6962, 0.0476], ["O", "4e", 0.358, 0.2127, 0.0504]], "relaxed_in": "r²SCAN", "starting_structure": "a calculated one from the Alexandria database", "slab": {"atoms": 60, "thickness_A": 23.3, "surface_cell": {"a": 5.44, "b": 5.6, "gamma": 90.0}}}, "values": {"mean_surface_energy_J_per_m2": null, "ionisation_energy_eV": null, "electron_affinity_eV": null}, "ground_state": {"method": "r²SCAN", "program": "dft", "energy_above_hull_meV_per_atom": 0, "magnetic_order": "antiferromagnetic"}, "notes_on_the_results": {"notes": ["The slab, or the cell that it's set against, may not have kept the crystal's state of spins and orbitals, since the slab has under a quarter of that cell's gap. So its figures are unreliable, and none is given as a value.", "The remaining notes are on the crystal's structure and ground state.", "Without a U, the gap in r²SCAN of a compound with moments on an open d shell can be several times too narrow.", "The ground state leaves out spin–orbit coupling, which is strong on Ru, and can change or remove the moments, and with them the order and any gap."], "on_the_method": {"known_error": "None applies, since it gives no value."}}, "run_times": {"this_property": ["The learned potential PET-OMat, first guess at the structure, which DFT may not use (20 atoms): 11 s on 4 vCPUs (Intel Xeon).", "The learned potential PET-OMat, screening and relaxations of candidate slabs, 3 runs (at most 96 atoms): from 2.0 min (1 face) to 4.7 min (14 faces) on 16 vCPUs, summing to 9.2 min.", "r²SCAN single point, 13 runs (spin-polarised): from 28 s (40 atoms, 9 k-points, cell with vacuum) to 5.1 min (60 atoms, 70 k-points, cell with vacuum) on 16 vCPUs (AMD EPYC), summing to 21 min.", "r²SCAN single point, 4 runs (spin-polarised): from 75 s (20 atoms, 168 k-points) to 4.9 min (40 atoms, 36 k-points, cell with vacuum) on 4 vCPUs (Intel Xeon), summing to 9.7 min.", "r²SCAN relaxation in a fixed cell, 9 runs (spin-polarised, cell with vacuum): from 64 s (40 atoms, 12 k-points, 6 steps) to 5.1 min (60 atoms, 35 k-points, 6 steps) on 16 vCPUs (AMD EPYC), summing to 19 min.", "r²SCAN single point with band energies, 6 runs (spin-polarised): from 8 s (20 atoms, 36 k-points, bands at 1 k-point) to 7.0 min (60 atoms, 70 k-points, bands at 29 k-points, cell with vacuum) on 16 vCPUs (AMD EPYC), summing to 17 min.", "HSE06 single point with band energies (20 atoms, 36 k-points, bands at 4 k-points, spin-polarised): 48 s on 16 vCPUs (AMD EPYC).", "HSE06 single point, 4 runs (40 atoms, spin-polarised, cell with vacuum): from 2.4 min (9 k-points) to 3.6 min (12 k-points) on 16 vCPUs (AMD EPYC), summing to 12 min.", "Together these used 22 vCPU-hours.", "These runs were for 4 cuts of its faces together."]}}